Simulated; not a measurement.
{"formula": "Cs2SiSe4", "space_group": "C2/m", "property": "dielectric response", "method": {"name": "r²SCAN perturbation theory for the field, and r²SCAN+rVV10 finite displacements for the vibrations, at 0 K", "program": "dft", "known_error": "In our tests against measurements, in r²SCAN, electronic permittivities of main-group and closed-shell compounds were typically 4% too high (65 crystals), and static ones under 20 were 4% off (85, mostly measured at room temperature)."}, "notes": ["The indices and the reflectance, at normal incidence, hold well below the gap and above the vibrations, and the polarisability is by Clausius and Mossotti's relation. A single permittivity is a mean over directions, and the single index and the reflectance follow from the mean electronic permittivity. The principal indices are listed lowest first, and the birefringence is their spread.", "Tensors have x along a and y in the plane of a and b, and a Born tensor is that of the atom at its site's listed position, with a row for each direction of the field. An element's sites are numbered in the structure's order.", "The listed frequencies are harmonic, at Γ and transverse, with each degenerate set given once. Stability away from Γ wasn't calculated.", "The remaining notes are on the crystal's structure and ground state.", "The gap in r²SCAN+rVV10 is typically 20 to 30% too narrow, by our tests."], "values": {"static_permittivity": 6.48, "electronic_permittivity": 4.07, "ionic_permittivity": 2.4, "refractive_index": 2.02, "principal_refractive_indices": [1.93, 1.949, 2.166], "birefringence": 0.236, "reflectance_below_the_gap": 0.114, "electronic_polarisability_Å3_per_formula_unit": 29.5, "static_permittivity_tensor": [[7.0, 0, 0.57], [0, 6.22, 0], [0.57, 0, 6.21]], "electronic_permittivity_tensor": [[4.51, 0, 0.36], [0, 3.72, 0], [0.36, 0, 3.99]], "born_charges_e": [{"site": "Cs1", "mean": 1.34, "tensor": [[1.13, 0, 0.27], [0, 1.36, 0], [0.17, 0, 1.53]]}, {"site": "Cs2", "mean": 1.33, "tensor": [[1.57, 0, -0.25], [0, 1.2, 0], [-0.16, 0, 1.21]]}, {"site": "Si", "mean": 1.99, "tensor": [[2.07, 0, 0.07], [0, 1.54, 0], [-0.79, 0, 2.36]]}, {"site": "Se1", "mean": -1.74, "tensor": [[-2.56, 0, -0.51], [0, -1.18, 0], [-0.44, 0, -1.46]]}, {"site": "Se2", "mean": -1.56, "tensor": [[-1.52, 0, 0.33], [0, -1.07, 0], [0.78, 0, -2.08]]}, {"site": "Se3", "mean": -0.68, "tensor": [[-0.34, 0.27, 0.05], [0.36, -0.93, -0.11], [0.22, -0.08, -0.78]]}], "infrared_active_frequencies_cm-1": [42, 53, 56, 62, 69, 74, 75, 80, 88, 108, 116, 131, 175, 223, 249, 392, 393, 501], "permittivity_that_each_adds": [0.0, 0.02, 0.14, 0.7, 0.39, 0.22, 0.04, 0.43, 0.01, 0.12, 0.07, 0.04, 0.0, 0.01, 0.0, 0.09, 0.05, 0.09], "other_optical_frequencies_cm-1": [31, 39, 43, 49, 52, 53, 58, 58, 73, 76, 85, 103, 106, 118, 134, 147, 220, 255, 368, 401, 504], "highest_polar_longitudinal_frequency_cm-1": 518}, "structure": {"cell": {"a": 15.162, "b": 7.577, "c": 10.027, "beta": 121.97}, "sites": [["Cs", "4i", 0.0878, 0, 0.3522], ["Cs", "4i", 0.3407, 0, 0.2186], ["Si", "4i", 0.3435, 0, 0.7997], ["Se", "4i", 0.1869, 0, 0.7687], ["Se", "4i", 0.3731, 0, 0.6072], ["Se", "8j", 0.0887, 0.2554, 0.0361]], "relaxed_in": "r²SCAN+rVV10", "starting_structure": "a measured one from the Crystallography Open Database"}, "ground_state": {"method": "r²SCAN+rVV10", "program": "dft", "energy_above_hull_meV_per_atom": 0, "magnetic_order": "none"}, "notes_on_the_results": {"notes": ["Of the 2.40 that the ions add to the mean permittivity, 0.70 comes from the vibration at 62 cm⁻¹ (kinetic energy 55% Cs and 42% Se), 0.43 from that at 80 cm⁻¹ (58% Cs and 38% Se) and 0.39 from that at 69 cm⁻¹ (69% Cs and 29% Se). The lowest vibration that adds 0.1 or more is at 56 cm⁻¹ (74% Cs and 25% Se), and adds 0.14. The polar vibrations' mean frequency, weighted by what each adds and taken over inverse squares, is 73 cm⁻¹.", "The lowest optical vibration's kinetic energy is 64% Se and 30% Cs, and the highest one's 85% Si and 15% Se.", "The structure's symmetry forbids piezoelectricity."]}, "run_times": {"this_property": ["r²SCAN+rVV10 finite-difference Γ-point phonons with their ground state (14 atoms, 36 k-points): 2.3 min on 16 vCPUs (Intel Xeon).", "r²SCAN DFPT permittivity and Born charges with their ground state (14 atoms, 36 k-points, further k-points of its own for the field's response): 46 s on 16 vCPUs (AMD EPYC).", "Together these used 49 vCPU-minutes."]}}